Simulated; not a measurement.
{"formula": "Cs2CaHgCl6", "space_group": "Fm-3m", "property": "orbital make-up of the electronic states", "method": {"name": "r²SCAN+rVV10, with Löwdin's projections of the states", "program": "our DFT code", "known_error": "In our tests on 61 crystals, our DFT code and VASP agreed within 0.05 eV on a centre and 1 point on a share nine times in ten, but another choice of orbitals often changes a share by 10 to 60% of itself, and typically moves a centre by 0.1 eV, or by 0.3 for an early metal's d and 0.7 for a metal's p."}, "notes": ["Our DFT code projects the states on free atoms' orbitals, made orthogonal by Löwdin's method, and our own script averages over energy, so counts and shares are approximate.", "A shell's centre is the mean energy of the middle 80% of its filled states, over all its element's atoms, and its marks are the means around their 10% and 90% points. Its count includes its share of the bonds, so a formally empty shell has one too.", "Energies are from the valence-band top, and states are counted down to −17 eV. A shell may have gaps between its marks, so its centre is a mean and needn't be a level. Weight in a distant band can pull a mark far out, and the centre too.", "The shares of the highest filled and the lowest empty state are means over any states that are degenerate with them. Those within 0.3 eV can differ, since a flatter band nearby can outweigh that state.", "The empty d shell of Ca is projected on for the shares, and not for the counts.", "The empty d shell of Cs isn't projected on, so the other atoms' shares take in part of that weight.", "The d shell of Ca is wide enough to take in part of the neighbours' states, so its weight in the filled states can be too high.", "These states are calculated without spin–orbit coupling, which would split Cs 5p and Hg 5d.", "The remaining notes are on the crystal's structure and ground state.", "The gap of a halide in r²SCAN+rVV10 is typically 25 to 35% too narrow, by our tests."], "caution": "Some of these results are doubtful; see the notes after them.", "values": {"filled_shells": {"Cs 5p": {"electrons_per_atom": 6.0, "centre_eV": -6.02, "lower_mark_eV": -6.1, "upper_mark_eV": -5.9}, "Hg 5d": {"electrons_per_atom": 10.0, "centre_eV": -4.93, "lower_mark_eV": -5.3, "upper_mark_eV": -3.0}, "Cl 3p": {"electrons_per_atom": 5.7, "centre_eV": -1.14, "lower_mark_eV": -2.9, "upper_mark_eV": -0.3}}, "shares_within_0.3_eV_of_the_valence_band_top_percent": {"Cl 3p": 86, "Hg 5d": 11, "Ca 3d": 2, "the rest": 2}, "shares_within_0.3_eV_of_the_conduction_band_bottom_percent": {"Cl 3p": 22, "the rest": 78}, "shares_of_the_highest_filled_state_percent": {"Cl 3p": 87, "Hg 5d": 12, "the rest": 1}, "shares_of_the_lowest_empty_state_percent": {"Cl 3p": 17, "the rest": 83}}, "structure": {"cell": {"a": 10.654}, "sites": [["Cs", "8c", 0.25, 0.25, 0.25], ["Ca", "4a", 0, 0, 0], ["Hg", "4b", 0.5, 0.5, 0.5], ["Cl", "24e", 0.2516, 0, 0]], "relaxed_in": "r²SCAN+rVV10", "starting_structure": "a calculated one from the Alexandria database"}, "ground_state": {"method": "r²SCAN+rVV10", "program": "our DFT code", "energy_above_hull_meV_per_atom": 15, "magnetic_order": "none"}, "notes_on_the_results": {"notes": ["The highest energy at which Cs 5p holds most of the states is −5.91 eV, and the next band begins 0.55 eV above that.", "The rest of the states lies in shells that aren't named, such as most elements' outer s, or in no orbital, as between the atoms. At the conduction-band bottom it is so large that the named shells are a poor description. Most metals' empty p shells aren't projected on, so their neighbours' counts and shares take in part of that weight."]}, "run_times": {"this_property": ["Our DFT code, r²SCAN+rVV10 single point with density of states, 2 runs (10 atoms, 4×4×4 k-mesh, 9×9×9 k-mesh for the density of states): 8 to 12 s each on 16 vCPUs (Intel Xeon).", "Of these, the runs added for the analysis of the shells (methods run: r²SCAN+rVV10) used 2.1 vCPU-minutes.", "Of these, the runs added for the analysis of the band edges (methods run: r²SCAN+rVV10) used 3.2 vCPU-minutes.", "A calculation may also rest on runs that weren't added for it."]}}